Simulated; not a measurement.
{"formula": "Cs2U2PuTe6", "space_group": "C2/m", "property": "orbital make-up of the electronic states", "method": {"name": "r²SCAN+rVV10, with Löwdin's projections of the states", "program": "our DFT code", "known_error": "In our tests on 61 crystals, our DFT code and VASP agreed within 0.05 eV on a centre and 1 point on a share nine times in ten, but another choice of orbitals often changes a share by 10 to 60% of itself, and typically moves a centre by 0.1 eV, or by 0.3 for an early metal's d and 0.7 for a metal's p."}, "notes": ["Our DFT code projects the states on free atoms' orbitals, made orthogonal by Löwdin's method, and our own script averages over energy, so counts and shares are approximate.", "A shell's centre is the mean energy of the middle 80% of its filled states, over all its element's atoms, and its marks are the means around their 10% and 90% points. Its count includes its share of the bonds, so a formally empty shell has one too.", "Energies are from the valence-band top, and states are counted down to −12 eV, or −17 for Cs 5p, U 6d, Pu 6d, Te 5s and Te 5p. A shell may have gaps between its marks, so its centre is a mean and needn't be a level. Weight in a distant band can pull a mark far out, and the centre too.", "In reality the 5f states of U and Pu are much changed by spin–orbit coupling and by correlation, which are left out, so their figures are only a rough guide.", "The shares of the highest filled and the lowest empty state are means over any states that are degenerate with them. Those within 0.3 eV can differ, since a flatter band nearby can outweigh that state.", "The rest of the states lies in shells that aren't named, such as most elements' outer s, or in no orbital, as between the atoms. Most metals' empty p shells aren't projected on, so their neighbours' counts and shares take in part of that weight.", "The empty d shell of Cs isn't projected on, so the other atoms' shares take in part of that weight.", "The d shells of U and Pu are wide enough to take in part of the neighbours' states, so their weight in the filled states can be too high.", "These states are calculated without spin–orbit coupling, which would split Cs 5p and Te 5p.", "The remaining notes are on the crystal's structure and ground state.", "A partly filled 5f shell has several states in r²SCAN, and a calculation can end in one that is up to 0.1 eV per atom above the lowest, with another gap and another ranking of the magnetic orders.", "The ground state's moments on uranium and plutonium are the spins alone, without the orbital moments that spin–orbit coupling brings. The real moments on uranium and plutonium, and their order, may be quite different, or they may vanish.", "The ground state's two gaps alone don't show whether spin–orbit coupling has inverted the bands.", "r²SCAN+rVV10 can choose the wrong magnetic order, or give one to a crystal that really has none."], "caution": "The crystal's structure or ground state is in some doubt; see the notes after the results.", "values": {"filled_shells": {"Cs 5p": {"electrons_per_atom": 6.0, "centre_eV": -9.26, "lower_mark_eV": -9.6, "upper_mark_eV": -9.1}, "U 6d": {"electrons_per_atom": 2.2, "centre_eV": null, "lower_mark_eV": null, "upper_mark_eV": -1.8}, "U 5f": {"electrons_per_atom": 3.0, "centre_eV": -0.56, "lower_mark_eV": -1.8, "upper_mark_eV": -0.2}, "Pu 6d": {"electrons_per_atom": 2.1, "centre_eV": null, "lower_mark_eV": null, "upper_mark_eV": -1.8}, "Pu 5f": {"electrons_per_atom": 5.3, "centre_eV": -1.14, "lower_mark_eV": -2.1, "upper_mark_eV": -0.7}, "Te 5s": {"electrons_per_atom": 1.7, "centre_eV": -10.76, "lower_mark_eV": -11.1, "upper_mark_eV": -9.6}, "Te 5p": {"electrons_per_atom": 4.5, "centre_eV": -2.28, "lower_mark_eV": -3.4, "upper_mark_eV": -1.4}}, "shares_within_0.3_eV_of_the_valence_band_top_percent": {"U 5f": 82, "Te 5p": 8, "Pu 5f": 4, "U 6d": 3, "Pu 6d": 1, "the rest": 1}, "shares_within_0.3_eV_of_the_conduction_band_bottom_percent": {"Pu 5f": 50, "U 5f": 32, "Te 5p": 9, "U 6d": 4, "Pu 6d": 3, "the rest": 1}, "shares_of_the_highest_filled_state_percent": {"U 5f": 80, "Te 5p": 8, "U 6d": 4, "Pu 5f": 3, "Pu 6d": 3, "Te 5s": 1, "the rest": 1}, "shares_of_the_lowest_empty_state_percent": {"U 5f": 74, "Pu 6d": 10, "Te 5p": 9, "U 6d": 5, "Te 5s": 1, "the rest": 2}, "other_spins_edge_below_the_valence_band_top_eV": 0.97, "other_spins_edge_above_the_conduction_band_bottom_eV": 1.22, "top_and_bottom_have_opposite_spins": false}, "structure": {"cell": {"a": 7.875, "b": 13.448, "c": 9.385, "beta": 105.97}, "sites": [["Cs", "4g", 0, 0.1654, 0], ["U", "4h", 0, 0.3327, 0.5], ["Pu", "2c", 0, 0, 0.5], ["Te", "4i", 0.2763, 0, 0.309], ["Te", "8j", 0.232, 0.1678, 0.6927]], "relaxed_in": "r²SCAN+rVV10", "starting_structure": "a calculated one from the Alexandria database"}, "ground_state": {"method": "r²SCAN+rVV10", "program": "our DFT code", "energy_above_hull_meV_per_atom": 8, "magnetic_order": "ferromagnetic", "kind_of_order_is_decided_in_this_method": false}, "notes_on_the_results": {"notes": ["Part of U 6d lies far down, among the s bands, which pull its lower mark down to −10.6 eV, and can pull its centre too, which comes out at −3.40 eV, so neither is given as a value.", "Part of Pu 6d lies far down, among the s bands, which pull its lower mark down to −10.8 eV, and can pull its centre too, which comes out at −3.75 eV, so neither is given as a value.", "The highest energy at which Cs 5p holds most of the states is −9.01 eV, and the next band begins 4.95 eV above that.", "The remaining notes are on the crystal's structure and ground state.", "The magnetic order is undecided, since the lowest states are too close to rank with confidence.", "The magnetic order is in doubt, since the runs that ranked the orders may have filled the orbitals differently.", "In r²SCAN+rVV10, a gap as narrow as this crystal's is often half the real one, or less."]}, "run_times": {"this_property": ["Our DFT code, r²SCAN+rVV10 single point with density of states (11 atoms, 100 k-points, 486-point k-mesh for the density of states, spin-polarised): 12 min on 16 vCPUs (Intel Xeon)."]}}